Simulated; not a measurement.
{"material": "amorphous SiO₂/largely crystalline HfO₂ with an oxide layer of 75% Mo and 25% Sc", "family": "dipole layers between amorphous silica and largely crystalline hafnia", "design": {"dopant": "Sc", "codopant": "Mo", "share": 75}, "added_cations_1e14_per_cm2": {"Mo": 5.44, "Sc": 1.81}, "method": "Learned potentials made this structure. NEP89 quenched the two films, and PET-MAD relaxed them, and then, with every mass set to 25 u, melted the middle of the stack at 5000 K, held it at 3200 K for 4.5 ps, cooled it to 1400 K in 9 ps and then to 100 K, and relaxed it. r²SCAN at 500 eV (PAW, Γ point, dipole correction) then relaxed it for up to 12 steps, towards 0.12 eV/Å. Atoms tagged 0 stayed where the potentials put them, and those tagged 2 moved as one body. The undoped stacks' and crystalline oxides' values were calculated beforehand in the DFT code, with the same PAW files. A threshold shift is the vacuum step of a blank, which is the same stack with a layer of HfO₂, less this stack's.", "check_against_measurements": "This method missed its check: for six elements, differences between mean shifts were 0.32 V off, where 0.25 was allowed and predicting no change gives 0.44. That supports a large change's direction, and not its size. The other quantities are unchecked. No measured shift was compared for Mo. Measured with Sc alone, in other stacks: −0.05 V for a whole film of its oxide, with fixed charge taken out (Adachi et al., ECS Transactions 11(4), 157, 2007).", "limits": "There is no silicon channel, gate metal or fixed charge, and the layer was put at the interface by hand. The potentials have no explicit long-range electrostatics. PET-MAD's energies favour large dipoles more than r²SCAN's do, so it probably exaggerates differences between layers. The slab's free faces can set its gap. The melt's height is fixed by an assumed volume for each oxide, which the added thickness mostly repeats.", "note": "This is one small glass. Its step scatters from glass to glass by 0.6 to 1.2 V, depending on the layer, so only the mean of many is a prediction. A state's shares are as the DFT code divides it among the atoms, and another division would give other shares.", "zero_of_the_shifts": "The blank only adds HfO₂ to HfO₂, which should shift nothing, yet its vacuum step lies 0.26 ± 0.05 V from that of the stack with no layer, for an unknown cause. So the zero of these shifts is unsure by about that much, and those from the blank were mostly more negative than the measured ones. This layer's mean shift is negative from the blank and positive from the stack with no layer, so the calculation doesn't show which way it moves a threshold.", "threshold_shift_of_all_cells_V": {"mean": -0.142, "standard_error": 0.07, "cells": 127, "mean_from_the_stack_with_no_layer": 0.121}, "r2SCAN": {"vacuum_step_hafnia_less_silica_eV": -0.461, "slab_gap_eV": 1.928, "highest_filled_state_shares": {"O": 0.95, "Si": 0.0, "Hf": 0.05, "Sc": 0.0, "Mo": 0.0}, "lowest_empty_state_shares": {"O": 0.4, "Si": 0.01, "Hf": 0.0, "Sc": 0.01, "Mo": 0.58}, "threshold_shift_V": -1.361, "largest_force_left_eV_per_angstrom": 0.118, "dopants": {"Mo": {"effective_coordination_number": 4.07, "oxygen_bond_angstrom": 1.795, "share_of_its_oxygens_on_Si": 0.13, "share_of_its_oxygens_on_Hf": 0.35}, "Sc": {"effective_coordination_number": 4.34, "oxygen_bond_angstrom": 2.005, "share_of_its_oxygens_on_Si": 0.11, "share_of_its_oxygens_on_Hf": 0.44}}, "Si_O_Si_bridges": 46, "oxygens_on_one_Si": 4, "O_O_bonds": 0}, "structure_from_the_learned_potentials": {"cell_angstrom": [10.5, 10.5, 30.0], "elements": "O O Si O O O O O O Si Si Si Si O O Si O Si O O O Si Si O O Si O O Si O O O O Si O Si Si O O Si O O O O O O O O Si O O O Si O O O O Si Si Si Si O Si Si O O O O O Si O O Hf O O Hf O Hf Hf O O O Hf Hf O O Hf O Hf O Hf O O O Hf O Hf O O O O O Hf O O O O O O O O O O O O O O O O Hf O O Hf Hf O O O Hf O O Hf Hf O O O Hf O O Hf Hf O Hf Hf Hf O O O O O O O O O Sc O Mo Mo Mo O O O O Sc O O O O Mo O Mo O O Mo", "tags": "11001001010010001110111011101010100111100110100101100101011000010011101021212121212121112222221211111221222211121111211111121122221122221221212211111111111111111111111111111", "positions_angstrom": [[9.367, 2.094, 9.558], [4.217, 8.275, 9.716], [0.344, 5.976, 6.06], [9.718, 9.804, 5.249], [3.096, 4.586, 9.503], [4.152, 6.838, 7.747], [7.251, 0.693, 5.133], [7.225, 2.82, 10.807], [0.529, 8.757, 7.368], [5.789, 2.531, 11.488], [0.458, 9.596, 8.74], [3.5, 6.407, 6.32], [5.795, 5.27, 11.887], [6.832, 5.11, 6.61], [0.654, 3.058, 7.792], [5.507, 4.121, 6.479], [6.529, 10.291, 9.673], [9.465, 8.659, 11.076], [8.307, 5.556, 9.092], [6.113, 8.684, 7.753], [1.337, 2.717, 10.178], [4.637, 4.032, 9.459], [9.487, 5.572, 10.232], [4.323, 5.068, 5.863], [0.035, 9.551, 12.017], [3.098, 9.139, 10.536], [4.756, 6.396, 12.343], [5.189, 3.599, 7.987], [0.386, 2.088, 9.032], [5.562, 2.706, 5.607], [7.309, 5.668, 12.398], [8.28, 10.356, 7.336], [4.202, 5.491, 16.335], [6.818, 10.139, 8.02], [4.544, 0.043, 5.217], [1.703, 4.314, 10.265], [4.437, 7.964, 12.689], [1.802, 4.547, 11.903], [9.629, 9.132, 9.534], [5.759, 1.071, 5.77], [3.595, 9.379, 7.367], [5.578, 8.927, 12.0], [4.67, 2.658, 10.324], [9.48, 6.137, 6.99], [8.619, 7.667, 13.979], [8.721, 3.647, 7.341], [3.735, 7.748, 5.358], [1.713, 9.236, 9.725], [0.486, 8.895, 5.733], [9.269, 1.61, 12.077], [9.458, 7.016, 11.05], [1.92, 6.02, 6.538], [4.563, 8.34, 8.171], [5.891, 1.021, 12.022], [1.916, 9.595, 5.289], [5.597, 5.096, 10.258], [0.292, 7.362, 5.164], [5.561, 10.25, 11.034], [9.299, 0.042, 12.548], [8.717, 0.44, 5.865], [3.476, 9.358, 5.739], [0.119, 4.393, 5.582], [10.071, 3.192, 6.576], [8.798, 2.686, 10.942], [9.642, 1.796, 5.863], [0.574, 0.648, 8.364], [3.956, 0.013, 10.679], [0.543, 5.34, 9.714], [5.501, 3.767, 12.524], [8.234, 5.179, 7.477], [8.225, 9.533, 11.768], [5.866, 0.78, 7.366], [6.598, 5.918, 23.34], [8.92, 5.326, 18.878], [4.849, 7.031, 23.049], [8.973, 4.038, 17.204], [6.597, 4.545, 24.812], [4.771, 4.291, 20.788], [1.35, 3.254, 24.44], [0.325, 0.064, 16.282], [3.1, 4.545, 24.811], [6.567, 8.495, 21.056], [8.349, 8.504, 24.436], [4.888, 9.73, 20.734], [1.352, 9.76, 22.853], [3.08, 0.048, 21.169], [8.445, 4.299, 20.64], [2.908, 10.137, 17.532], [3.098, 5.918, 23.338], [3.098, 9.795, 24.812], [10.099, 0.671, 23.336], [10.099, 4.548, 24.813], [3.099, 2.104, 24.867], [6.599, 7.354, 24.865], [1.253, 9.682, 20.737], [1.35, 4.509, 22.856], [10.232, 6.95, 19.558], [10.031, 5.681, 21.196], [3.168, 2.146, 16.619], [9.889, 5.141, 13.536], [4.555, 8.008, 19.747], [8.347, 4.509, 22.857], [8.349, 3.254, 24.44], [8.294, 7.818, 19.387], [10.099, 2.106, 24.864], [3.098, 7.354, 24.863], [4.849, 1.783, 23.05], [10.099, 7.357, 24.864], [8.337, 0.344, 19.299], [10.084, 8.418, 20.992], [8.605, 5.604, 15.757], [8.347, 9.759, 22.852], [0.199, 8.117, 17.814], [10.095, 0.46, 21.234], [5.188, 0.155, 18.98], [6.529, 0.509, 21.194], [8.348, 7.034, 23.049], [3.127, 5.669, 21.196], [6.746, 5.694, 21.106], [6.722, 1.594, 19.413], [1.771, 7.934, 20.0], [8.366, 2.885, 18.993], [10.08, 1.605, 19.462], [6.598, 0.668, 23.34], [1.216, 2.81, 19.048], [3.232, 3.137, 20.684], [10.098, 9.797, 24.806], [1.35, 8.504, 24.436], [4.848, 9.756, 22.855], [1.35, 1.786, 23.049], [8.362, 9.429, 20.747], [1.461, 4.122, 20.673], [4.85, 4.507, 22.854], [6.6, 2.104, 24.866], [6.6, 9.795, 24.811], [4.849, 8.502, 24.438], [10.089, 3.118, 20.93], [8.349, 1.785, 23.048], [3.098, 0.669, 23.34], [3.082, 6.673, 19.185], [1.348, 7.034, 23.048], [6.407, 7.051, 19.64], [10.098, 5.92, 23.34], [4.85, 3.253, 24.438], [4.873, 5.497, 19.161], [5.15, 0.309, 15.94], [8.507, 2.623, 15.475], [6.328, 7.083, 17.487], [7.91, 0.196, 16.635], [0.296, 4.462, 16.646], [0.767, 0.003, 18.986], [9.34, 4.214, 11.155], [9.989, 2.07, 17.306], [3.067, 7.149, 15.488], [6.503, 3.175, 20.661], [4.368, 0.975, 17.259], [5.937, 5.702, 16.454], [9.133, 0.992, 15.825], [6.784, 4.3, 17.048], [3.003, 8.357, 11.954], [5.541, 2.257, 17.882], [2.065, 5.648, 14.485], [1.364, 2.926, 17.093], [2.779, 7.54, 17.416], [1.172, 2.995, 14.35], [9.185, 0.153, 14.15], [1.358, 5.513, 19.2], [1.355, 9.243, 17.041], [6.365, 6.029, 14.723], [1.083, 4.531, 13.605], [4.274, 8.05, 14.274], [1.596, 8.561, 15.428], [8.23, 6.05, 14.062]]}, "structure_after_r2SCAN": {"cell_angstrom": [10.5, 10.5, 30.0], "elements": "O O Si O O O O O O Si Si Si Si O O Si O Si O O O Si Si O O Si O O Si O O O O Si O Si Si O O Si O O O O O O O O Si O O O Si O O O O Si Si Si Si O Si Si O O O O O Si O O Hf O O Hf O Hf Hf O O O Hf Hf O O Hf O Hf O Hf O O O Hf O Hf O O O O O Hf O O O O O O O O O O O O O O O O Hf O O Hf Hf O O O Hf O O Hf Hf O O O Hf O O Hf Hf O Hf Hf Hf O O O O O O O O O Sc O Mo Mo Mo O O O O Sc O O O O Mo O Mo O O Mo", "tags": "11001001010010001110111011101010100111100110100101100101011000010011101021212121212121112222221211111221222211121111211111121122221122221221212211111111111111111111111111111", "positions_angstrom": [[9.348, 2.118, 9.517], [4.201, 8.273, 9.709], [0.344, 5.976, 6.06], [9.718, 9.804, 5.249], [3.052, 4.588, 9.45], [4.152, 6.838, 7.747], [7.251, 0.693, 5.133], [7.179, 2.831, 10.732], [0.529, 8.757, 7.368], [5.765, 2.562, 11.469], [0.458, 9.596, 8.74], [3.5, 6.407, 6.32], [5.746, 5.317, 11.871], [6.832, 5.11, 6.61], [0.654, 3.058, 7.792], [5.507, 4.121, 6.479], [6.519, 10.305, 9.662], [9.413, 8.688, 11.067], [8.279, 5.57, 9.079], [6.113, 8.684, 7.753], [1.31, 2.73, 10.183], [4.599, 4.048, 9.444], [9.453, 5.59, 10.224], [4.323, 5.068, 5.863], [-0.058, 9.573, 12.05], [3.095, 9.158, 10.522], [4.687, 6.425, 12.334], [5.189, 3.599, 7.987], [0.376, 2.089, 9.03], [5.562, 2.706, 5.607], [7.248, 5.769, 12.353], [8.28, 10.356, 7.336], [4.073, 5.696, 16.284], [6.818, 10.139, 8.02], [4.544, 0.043, 5.217], [1.668, 4.332, 10.24], [4.398, 7.998, 12.69], [1.772, 4.613, 11.864], [9.624, 9.152, 9.527], [5.759, 1.071, 5.77], [3.595, 9.379, 7.367], [5.548, 8.945, 11.992], [4.621, 2.69, 10.329], [9.48, 6.137, 6.99], [8.536, 7.835, 13.908], [8.721, 3.647, 7.341], [3.735, 7.748, 5.358], [1.703, 9.242, 9.727], [0.486, 8.895, 5.733], [9.211, 1.623, 12.02], [9.426, 7.045, 11.023], [1.92, 6.02, 6.538], [4.563, 8.34, 8.171], [5.874, 1.052, 12.004], [1.916, 9.595, 5.289], [5.537, 5.129, 10.244], [0.292, 7.362, 5.164], [5.558, 10.269, 11.03], [9.187, 0.07, 12.534], [8.717, 0.44, 5.865], [3.476, 9.358, 5.739], [0.119, 4.393, 5.582], [10.071, 3.192, 6.576], [8.751, 2.703, 10.894], [9.642, 1.796, 5.863], [0.574, 0.648, 8.364], [3.958, 0.028, 10.647], [0.497, 5.342, 9.682], [5.512, 3.804, 12.502], [8.234, 5.179, 7.477], [8.147, 9.564, 11.701], [5.866, 0.78, 7.366], [6.475, 6.091, 23.268], [8.785, 5.506, 18.815], [4.726, 7.204, 22.976], [8.843, 4.205, 17.158], [6.474, 4.718, 24.74], [4.65, 4.48, 20.715], [1.228, 3.427, 24.368], [0.144, 0.237, 16.216], [2.977, 4.718, 24.738], [6.442, 8.683, 20.978], [8.226, 8.678, 24.363], [4.764, 9.922, 20.662], [1.229, 9.933, 22.781], [2.958, 0.229, 21.098], [8.316, 4.469, 20.576], [2.772, 10.357, 17.395], [2.975, 6.091, 23.265], [2.976, 9.968, 24.74], [9.976, 0.844, 23.264], [9.976, 4.721, 24.74], [2.976, 2.277, 24.794], [6.476, 7.527, 24.792], [1.139, 9.863, 20.67], [1.228, 4.682, 22.784], [10.105, 7.129, 19.5], [9.908, 5.853, 21.123], [3.079, 2.39, 16.587], [9.828, 5.311, 13.439], [4.426, 8.199, 19.682], [8.224, 4.682, 22.785], [8.226, 3.427, 24.367], [8.171, 8.003, 19.325], [9.976, 2.279, 24.792], [2.975, 7.527, 24.79], [4.726, 1.956, 22.977], [9.976, 7.53, 24.791], [8.219, 0.517, 19.225], [9.964, 8.601, 20.918], [8.564, 5.771, 15.679], [8.224, 9.932, 22.78], [0.074, 8.296, 17.748], [9.982, 0.636, 21.154], [5.023, 0.362, 18.898], [6.403, 0.689, 21.109], [8.226, 7.207, 22.976], [3.007, 5.856, 21.113], [6.617, 5.879, 21.036], [6.604, 1.765, 19.322], [1.647, 8.114, 19.939], [8.247, 3.062, 18.93], [9.966, 1.773, 19.387], [6.476, 0.842, 23.267], [1.096, 2.987, 18.974], [3.113, 3.328, 20.605], [9.975, 9.97, 24.733], [1.227, 8.677, 24.364], [4.726, 9.929, 22.782], [1.228, 1.959, 22.977], [8.24, 9.609, 20.678], [1.333, 4.302, 20.6], [4.727, 4.68, 22.782], [6.477, 2.277, 24.793], [6.477, 9.968, 24.738], [4.727, 8.675, 24.366], [9.959, 3.293, 20.856], [8.226, 1.958, 22.976], [2.976, 0.842, 23.268], [2.962, 6.857, 19.135], [1.226, 7.207, 22.975], [6.284, 7.24, 19.571], [9.975, 6.093, 23.268], [4.727, 3.426, 24.366], [4.758, 5.687, 19.079], [4.976, 0.504, 15.803], [8.424, 2.809, 15.389], [6.2, 7.312, 17.407], [7.734, 0.442, 16.617], [0.163, 4.661, 16.64], [0.659, 0.168, 18.9], [9.29, 4.227, 11.134], [9.86, 2.245, 17.245], [2.902, 7.333, 15.472], [6.364, 3.358, 20.558], [4.267, 1.177, 17.161], [5.806, 5.924, 16.392], [8.986, 1.156, 15.768], [6.678, 4.534, 16.983], [2.976, 8.398, 11.942], [5.512, 2.412, 17.733], [1.964, 5.816, 14.412], [1.232, 3.103, 17.02], [2.631, 7.763, 17.38], [1.048, 3.167, 14.353], [8.96, 0.244, 14.113], [1.242, 5.691, 19.13], [1.225, 9.43, 16.986], [6.295, 6.199, 14.662], [1.001, 4.673, 13.548], [4.212, 8.118, 14.267], [1.464, 8.765, 15.359], [8.16, 6.215, 14.012]]}, "run_times": ["melt and quench of 2 cells with the learned potential PET-MAD, 64 runs (173 atoms): 3,276 to 6,754 s each on 4 vCPUs (AMD EPYC).", "r²SCAN relaxation, 128 runs (173 atoms): 110 to 1,056 s each on 16 vCPUs (AMD EPYC, Intel Xeon).", "HSE06 single point, 4 runs (173 atoms): 512 to 878 s each on 16 vCPUs (AMD EPYC, Intel Xeon)."]}